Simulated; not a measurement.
{"formula": "C10H8ClMnN3O2", "space_group": "P-1", "property": "surface energy and band edges", "of": {"face": "(1 1 -1)", "termination": "H, with H (out of OH) at 0.14 Å, H at 0.38 Å, CH (out of C2H) at 0.50 Å, C at 0.64 Å, 2 C at 0.77 Å, 2 C (out of C2Cl) at 1.11 Å, H (out of MnH) at 1.26 Å, CN (out of CNH) at 1.43 Å, NH at 1.61 Å, NH at 1.75 Å, half a plane of C at 1.90 Å, H (out of CNH) at 2.41 Å, Mn (out of MnH) at 2.53 Å, Cl (out of C2Cl) at 2.85 Å, C (out of C2H) at 3.34 Å, O (out of OH) at 3.75 Å and O at 4.08 Å beneath it as cut"}, "method": {"name": "r²SCAN+rVV10 on a slab", "program": "dft"}, "notes": ["The cut isn't flat, but goes round some atoms.", "The cut breaks 1.7 Mn–Cl (2.54 Å) bonds per nm², for the two new faces together.", "The slab is bare and stoichiometric. A learned potential (PET-OMat) chose its cut and starting positions, from which r²SCAN+rVV10 relaxed it.", "The remaining notes are on the crystal's structure and ground state.", "Without a U, the gap in r²SCAN+rVV10 of a compound with moments on an open d shell can be several times too narrow.", "r²SCAN+rVV10 can choose the wrong magnetic order, or give one to a crystal that really has none."], "caution": "Some of these results are doubtful; see the notes after them.", "structure": {"cell": {"a": 7.767, "b": 8.437, "c": 9.013, "alpha": 91.5, "beta": 103.46, "gamma": 109.88}, "sites": [["Mn", "2i", 0.057, 0.1976, 0.118], ["C", "2i", 0.0596, 0.2264, 0.4605], ["C", "2i", 0.092, 0.7184, 0.6183], ["C", "2i", 0.1057, 0.2237, 0.6188], ["C", "2i", 0.22, 0.6639, 0.5637], ["C", "2i", 0.2297, 0.4774, 0.0249], ["C", "2i", 0.2566, 0.175, 0.6858], ["C", "2i", 0.2995, 0.1327, 0.4363], ["C", "2i", 0.3306, 0.6287, 0.6929], ["C", "2i", 0.3388, 0.6431, 0.9725], ["C", "2i", 0.357, 0.1303, 0.5935], ["O", "2i", 0.0826, 0.371, 0.9368], ["O", "2i", 0.297, 0.4525, 0.1599], ["N", "2i", 0.1231, 0.7163, 0.7708], ["N", "2i", 0.1541, 0.1791, 0.3701], ["N", "2i", 0.2686, 0.6623, 0.8139], ["H", "2i", 0.0276, 0.2614, 0.6892], ["H", "2i", 0.23, 0.6494, 0.447], ["H", "2i", 0.2928, 0.1694, 0.8086], ["H", "2i", 0.3369, 0.7484, 0.0446], ["H", "2i", 0.37, 0.096, 0.3583], ["H", "2i", 0.4476, 0.5836, 0.7098], ["H", "2i", 0.4767, 0.0929, 0.6423], ["H", "2i", 0.4859, 0.6533, 0.9893], ["Cl", "2i", 0.2379, 0.0241, 0.055]], "relaxed_in": "r²SCAN+rVV10", "starting_structure": "a measured one from the Crystallography Open Database", "slab": {"atoms": 150, "thickness_A": 13.4, "surface_cell": {"a": 10.44, "b": 12.18, "gamma": 108.6}}}, "values": {"surface_energy_J_per_m2": null, "ionisation_energy_eV": null, "electron_affinity_eV": null}, "ground_state": {"method": "r²SCAN+rVV10", "program": "dft", "energy_above_hull_meV_per_atom": 226, "magnetic_order": "antiferromagnetic"}, "notes_on_the_results": {"notes": ["More than 3.5 Å below the face, neighbouring atoms move 1.1 Å against each other as the slab relaxes, so it may no longer be a piece of this crystal. So its figures are unreliable, and none is given as a value.", "The remaining notes are on the crystal's structure and ground state.", "Its volume ends 6% smaller than in the measured structure from which it began. The calculation leaves out thermal and zero-point expansion."], "on_the_method": {"known_error": "None applies, since it gives no value."}}, "run_times": {"this_property": ["The learned potential PET-OMat, first guess at the structure, which DFT may not use (50 atoms): 25 s on 4 vCPUs (AMD EPYC).", "The learned potential PET-OMat, screening and relaxations of candidate slabs, 5 runs: from 8 s (at most 96 atoms) to 36 min (at most 200 atoms, 14 faces) on 16 vCPUs (AMD EPYC), summing to 52 min.", "r²SCAN+rVV10 relaxation in a fixed cell, 6 runs (spin-polarised, cell with vacuum): from 2.4 min (150 atoms, 4 k-points, 9 steps) to 9.8 min (300 atoms, 2 k-points, 13 steps) on 16 vCPUs (AMD EPYC), summing to 39 min.", "r²SCAN+rVV10 single point, 10 runs (spin-polarised): from 22 s (50 atoms, 24 k-points) to 4.2 min (300 atoms, 3 k-points, cell with vacuum) on 16 vCPUs (AMD EPYC), summing to 14 min.", "r²SCAN+rVV10 single point with band energies, 3 runs (spin-polarised): from 23 s (50 atoms, 18 k-points, bands at 1 k-point) to 8.4 min (300 atoms, 3 k-points, bands at 10 k-points, cell with vacuum) on 16 vCPUs (AMD EPYC), summing to 12 min.", "HSE06 single point with band energies (50 atoms, 18 k-points, bands at 3 k-points, spin-polarised): 77 s on 32 vCPUs (AMD EPYC).", "HSE06 single point (100 atoms, 4 k-points, spin-polarised, cell with vacuum): 3.4 min on 16 vCPUs (AMD EPYC).", "Together these used 33 vCPU-hours.", "These runs were for 4 cuts of its faces together."]}}